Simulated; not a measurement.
{"formula": "LiTl4F5", "space_group": "I4/m", "property": "band gap", "method": {"name": "HSE06, without phonons or spin–orbit coupling, but for the values that name the coupling", "program": "dft", "known_error": "In our tests on 150 semiconductors to which it gave 1 to 4 eV, HSE06 missed the measured gap by 0.3 eV on average, and was up to about 1 eV too narrow in ionic ones."}, "notes": ["The change that spin–orbit coupling makes to the gap is from HSE06 made self-consistent with it.", "In our tests on five halides of Tl or Pb, HSE06's gap with the coupling was 0.4 to 1.0 eV narrower than the measured one."], "values": {"band_gap_eV": 3.26, "gap_type": "direct", "valence_top_at": "Γ", "conduction_bottom_at": "Γ", "least_direct_gap_eV": 3.26, "band_gap_with_spin_orbit_eV": 3.14, "least_direct_gap_with_spin_orbit_eV": 3.14}, "structure": {"cell": {"a": 9.671, "c": 3.894}, "sites": [["Li", "2a", 0, 0, 0], ["Tl", "8h", 0.2304, 0.4394, 0], ["F", "2b", 0, 0, 0.5], ["F", "8h", 0.1381, 0.1668, 0]], "relaxed_in": "r²SCAN", "starting_structure": "a calculated one from the Alexandria database"}, "ground_state": {"method": "r²SCAN", "program": "dft", "energy_above_hull_meV_per_atom": 11, "band_gap_eV": 2.85, "band_gap_with_spin_orbit_eV": 2.73, "magnetic_order": "none"}, "run_times": {"this_property": ["HSE06 single point with band energies (10 atoms, 81 k-points, bands at 4 k-points): 28 s on 16 vCPUs (Intel Xeon).", "HSE06 single point (10 atoms, 24 k-points): 5 s on 16 vCPUs (AMD EPYC).", "HSE06+SOC single point (10 atoms, 24 k-points): 47 s on 16 vCPUs (Intel Xeon).", "Together these used 21 vCPU-minutes."]}}